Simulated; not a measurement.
{"formula": "K2MgSnBr6", "space_group": "P2_1/c", "property": "Mössbauer parameters", "of": {"nucleus": "119Sn"}, "method": {"name": "r²SCAN+rVV10", "program": "dft", "known_error": "In our tests its isomer shifts missed 27 measured ones by 0.12 mm/s on average, and its splittings were typically a quarter off, and too large for tin(II)."}, "notes": ["The parameters are for atoms at rest. Velocities are for the γ ray of 23.87 keV. The splitting has the sign of eQVzz, for the excited level's tabulated quadrupole moment Q of −132 mb (Stone, IAEA, INDC(NDS)-0833, 2021).", "The isomer shift is against CaSnO₃ or SnO₂, from the density at the nucleus by a straight line that is fitted to the measured shifts of 27 sites. How well it ranks similar crystals hasn't been tested.", "Spin–orbit coupling is left out, which can move the gradients at and beside Sn. In our tests it moved some heavy elements' by next to nothing, and Bi's in Bi₂Se₃ by over half.", "The remaining notes are on the crystal's structure and ground state.", "The gap of a halide in r²SCAN+rVV10 is typically 25 to 35% too narrow, by our tests."], "values": {"sites": {"Sn": {"isomer_shift_mm_per_s": 4.24, "quadrupole_splitting_mm_per_s": -0.11, "Vzz_1e21_V_per_m2": 1.21, "asymmetry": 0.64, "Vzz_axis": "at 88° to its shortest bond (to Br)"}}}, "structure": {"cell": {"a": 7.353, "b": 7.877, "c": 13.01, "beta": 124.43}, "sites": [["K", "4e", 0.2147, 0.0881, 0.7475], ["Mg", "2a", 0, 0, 0], ["Sn", "2d", 0.5, 0, 0.5], ["Br", "4e", 0.1183, 0.2054, 0.4468], ["Br", "4e", 0.2507, 0.6788, 0.4483], ["Br", "4e", 0.3452, 0.0225, 0.2364]], "relaxed_in": "r²SCAN+rVV10", "starting_structure": "a calculated one from the Alexandria database"}, "ground_state": {"method": "r²SCAN+rVV10", "program": "dft", "energy_above_hull_meV_per_atom": 27, "magnetic_order": "none"}, "notes_on_the_results": {"notes": ["By Löwdin's projections, Sn's valence shell holds 1.95 s and 1.43 p electrons, of which the p orbital along the axis of Vzz holds 0.47 electrons, and the two across it 0.48 each on average. These counts move charge from anions to cations, so they compare only between sites with like neighbours, and to about 0.03 electron. In our tests an imbalance of under 0.2 electron followed the gradient poorly. In a few test crystals an s electron was worth about +3.6 mm/s of shift, and a p electron −0.4."]}, "run_times": {"this_property": ["r²SCAN+rVV10 single point with electric field gradients (20 atoms, 72 k-points): 13 s on 16 vCPUs (Intel Xeon).", "r²SCAN+rVV10 single point (20 atoms, 72 k-points): 28 s on 16 vCPUs (Intel Xeon).", "Together these used 11 vCPU-minutes."]}}